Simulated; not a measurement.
{"formula": "BaAg2SnS4", "space_group": "I222", "property": "Seebeck coefficient against doping and temperature", "of": {"carriers": "holes"}, "method": {"name": "Boltzmann equation at a constant relaxation time, on r²SCAN's bands with spin–orbit coupling", "program": "The DFT code and BoltzTraP2 26.3.1", "known_error": "In our tests on 18 doped crystals with gaps under 1 eV in r²SCAN, it missed 76 measured coefficients by 24 μV/K in the median, and nine in ten by under 100."}, "notes": ["BoltzTraP2 interpolated the bands from 134 k-points that symmetry leaves distinct, and misses further points near the edges by about 1 meV.", "Each mass is that of one parabolic band with as many holes and the same conductivity or Seebeck coefficient. Those are of the holes alone, and count the undoped crystal's own among them.", "The values without an axis are for grains of all orientations side by side.", "While one sign of carrier conducts, the coefficient depends on how the relaxation time changes with energy, and not on its length. The second set of values has scattering in proportion to the density of states, which in doped crystals missed measurements by more, nearly always falling short, and sometimes had the wrong sign.", "The highest power factor is sought among the dopings of 10¹⁷ to 10²¹ per cm³ that give the coefficient the carriers' own sign, and leave the Fermi level within 0.5 eV of the gap.", "Doping only moves the Fermi level in the static crystal's bands, which is crude at 10²¹ per cm³. Phonon drag and polarons are left out, and whether the crystal can be so doped or so heated isn't calculated.", "The remaining notes are on the crystal's structure and ground state.", "r²SCAN puts Cu's and Ag's filled d levels too high, so such a compound's gap is typically 0.6 to 1.1 eV too narrow, and can close."], "caution": "Some of these results are doubtful; see the notes after them.", "structure": {"cell": {"a": 6.862, "b": 7.232, "c": 8.188}, "sites": [["Ag", "4i", 0, 0, 0.3134], ["Ba", "2b", 0.5, 0, 0], ["Sn", "2d", 0, 0.5, 0], ["S", "8k", 0.2031, 0.3088, 0.1701]], "relaxed_in": "r²SCAN", "starting_structure": "a measured one from the Crystallography Open Database"}, "values": {"net_doping_per_cm3": [1e+18, 1e+19, 1e+20, 1e+21], "seebeck_coefficient_microvolt_per_K": {"300 K": [405, 214, 70, null], "600 K": [497, 301, 128, null], "900 K": [480, 355, 172, null]}, "seebeck_coefficient_with_scattering_by_density_of_states_microvolt_per_K": {"300 K": [353, 168, 41, null], "600 K": [443, 249, 84, null], "900 K": [382, 297, 119, null]}, "seebeck_coefficient_by_axis_microvolt_per_K": {"a": {"300 K": [404, 214, 70, null], "600 K": [497, 302, 128, null], "900 K": [465, 355, 173, null]}, "b": {"300 K": [405, 214, 70, null], "600 K": [497, 301, 128, null], "900 K": [498, 354, 171, null]}, "c": {"300 K": [404, 214, 70, null], "600 K": [496, 301, 128, null], "900 K": [472, 355, 173, null]}}, "conductivity_over_relaxation_time_1e18_per_ohm_m_s": {"300 K": [0.057, 0.56, 5.2, null], "600 K": [0.054, 0.53, 5.0, null], "900 K": [0.055, 0.5, 4.8, null]}, "conductivity_over_relaxation_time_by_axis_1e18_per_ohm_m_s": {"a": {"300 K": [0.064, 0.63, 5.8, null], "600 K": [0.06, 0.59, 5.6, null], "900 K": [0.063, 0.56, 5.3, null]}, "b": {"300 K": [0.073, 0.72, 6.7, null], "600 K": [0.069, 0.68, 6.4, null], "900 K": [0.07, 0.64, 6.1, null]}, "c": {"300 K": [0.034, 0.34, 3.1, null], "600 K": [0.032, 0.32, 3.0, null], "900 K": [0.033, 0.3, 2.8, null]}}, "undoped_seebeck_coefficient_microvolt_per_K": {"600 K": -140, "900 K": -81}, "undoped_seebeck_coefficient_with_scattering_by_density_of_states_microvolt_per_K": {"600 K": -354, "900 K": -232}, "undoped_seebeck_coefficient_by_axis_microvolt_per_K": {"a": {"600 K": -230, "900 K": -151}, "b": {"600 K": -6, "900 K": 27}, "c": {"600 K": -188, "900 K": -124}}, "undoped_conductivity_over_relaxation_time_1e18_per_ohm_m_s": {"600 K": 0.001, "900 K": 0.025}, "undoped_conductivity_over_relaxation_time_by_axis_1e18_per_ohm_m_s": {"a": {"600 K": 0.0013, "900 K": 0.032}, "b": {"600 K": 0.0011, "900 K": 0.027}, "c": {"600 K": 0.00065, "900 K": 0.016}}, "undoped_carriers_of_each_sign_per_cm3": {"600 K": 7600000000000000.0, "900 K": 2.1e+17}, "fermi_level_below_the_valence_band_top_eV": {"300 K": [-0.06, 0.01, 0.14, null], "600 K": [-0.17, -0.04, 0.13, null], "900 K": [-0.3, -0.12, 0.1, null]}, "conductivity_mass_in_electron_masses": {"300 K": [0.5, 0.5, 0.54, null], "600 K": [0.53, 0.53, 0.56, null], "900 K": [0.56, 0.56, 0.59, null]}, "seebeck_mass_in_electron_masses": {"300 K": [0.5, 0.5, 0.52, null], "600 K": [0.51, 0.51, 0.53, null], "900 K": [0.53, 0.53, 0.54, null]}, "highest_power_factor_over_relaxation_time_1e10_W_per_m_K2_s": {"300 K": 3.0, "600 K": 8.2, "900 K": 15}, "doping_at_that_power_factor_per_cm3": {"300 K": 3e+19, "600 K": 9e+19, "900 K": 2e+20}, "seebeck_coefficient_at_that_power_factor_microvolt_per_K": {"300 K": 129, "600 K": 135, "900 K": 139}, "gap_of_these_bands_eV": 0.81}, "ground_state": {"method": "r²SCAN", "program": "dft", "energy_above_hull_meV_per_atom": 0, "magnetic_order": "none"}, "notes_on_the_results": {"notes": ["The undoped crystal's own electrons and holes change the coefficient by 10 μV/K or more up to 10¹⁸ per cm³ at 900 K, and the second set's often at heavier doping and lower temperature too. Those values hang on the gap, and on giving electrons and holes the same relaxation time. r²SCAN usually makes a gap too narrow. HSE06 gives these bands a gap of 1.38 eV.", "The bands have a gap of 0.81 eV, against a gap of 0.82 eV without spin–orbit coupling.", "Within 0.3 eV of their top, the valence bands have maxima at the zone-boundary point k = (0, 0, 1) (one valley). Here k is in the reciprocal axes of the conventional cell. Valleys with a barrier of under 15 meV between them count as one.", "The undoped values hang on the gap, and the coefficient above all on the assumption that electrons and holes have the same relaxation time. At 600 K they hold only for a perfect crystal, since a real one's defects can outnumber so few carriers. At 300 K the gap is too wide for the sums to give them.", "A null Seebeck coefficient at one doping is where the Fermi level would lie over 0.5 eV beyond the gap, which wasn't calculated."]}, "run_times": {"this_property": ["r²SCAN+SOC single point with band energies, 3 runs (8 atoms, 96 k-points): from 21 s (bands at 38 k-points) to 27 s (bands at 78 k-points) on 16 vCPUs (AMD EPYC), summing to 70 s.", "BoltzTraP2, band interpolation and Boltzmann transport (8 atoms, 4 bands, 134 irreducible k-points): 4 s on 4 vCPUs (AMD EPYC).", "BoltzTraP2, band interpolation and search for valleys (8 atoms, 4 bands, 134 irreducible k-points): 2 s on 4 vCPUs (AMD EPYC).", "Together these used 19 vCPU-minutes."]}}